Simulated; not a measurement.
{"formula": "CdZnSe2", "space_group": "I-42d", "property": "quasiparticle band gap", "method": {"name": "G₀W₀ from r²SCAN, without phonons or spin–orbit coupling, but for the values that name the coupling", "program": "dft", "known_error": "In our tests on 44 semiconductors without heavy atoms, none an oxide, G₀W₀ from r²SCAN missed the measured band gap by 0.15 eV on average, and was more often too wide."}, "notes": ["For the gap with spin–orbit coupling, each band edge is moved as the coupling moves it in r²SCAN.", "The DFT code gives the quasiparticle levels, and our own scripts extrapolate them in plane waves and k-points and interpolate them onto a denser mesh of k-points."], "values": {"band_gap_eV": 2.12, "gap_type": "direct", "valence_top_at": "Γ", "conduction_bottom_at": "Γ", "least_direct_gap_eV": 2.12, "numerical_error_eV": 0.06, "quasiparticle_weight_at_valence_top": 0.78, "quasiparticle_weight_at_conduction_bottom": 0.81, "gap_between_the_same_states_in_r²SCAN_eV": 1.4, "gap_between_the_same_states_with_bare_exchange_eV": 7.5, "band_gap_with_spin_orbit_eV": 2.01, "least_direct_gap_with_spin_orbit_eV": 2.01}, "measured": ["Measured on ZnCdSe2 (alloy, F-43m): band gap 2.1 eV (experimental value quoted from Adachi's 2009 compilation)."], "structure": {"cell": {"a": 5.895, "c": 11.604}, "sites": [["Cd", "4a", 0, 0, 0], ["Zn", "4b", 0, 0, 0.5], ["Se", "8d", 0.278, 0.25, 0.125]], "relaxed_in": "r²SCAN+rVV10", "starting_structure": "a calculated one from the Alexandria database"}, "ground_state": {"method": "r²SCAN+rVV10", "program": "dft", "energy_above_hull_meV_per_atom": 4, "band_gap_eV": 1.36, "magnetic_order": "none"}, "notes_on_the_results": {"notes": ["G₀W₀ starts from r²SCAN without rVV10, whose gap on this structure is 1.40 eV.", "On 75 k-points, with the screening and the empty bands cut off at 100 eV, G₀W₀'s gap is an unconverged 2.06 eV. Extrapolating the mesh, from 32 and 75 points, changes that by +0.03 eV. Extrapolating the basis, by runs with harder PAW files and cutoffs of up to 260 eV on a coarser mesh, and by a remainder that is fitted to higher cutoffs in small cells, changes it by +0.03 eV. The numerical error is about ±0.06 eV, mostly from the basis."]}, "run_times": {"this_property": ["G₀W₀@r²SCAN quasiparticle energies with their ground state, 4 runs (8 atoms): from 11 s (4 k-points, 522 bands, 100 eV screening cutoff) to 43 s (32 k-points, 522 bands, 100 eV screening cutoff) on 4 vCPUs (AMD EPYC), summing to 96 s.", "G₀W₀@r²SCAN quasiparticle energies with their ground state, 2 runs (8 atoms): 23 s (4 k-points, 1,992 bands, 260 eV screening cutoff) and 26 s (75 k-points, 522 bands, 100 eV screening cutoff) on 16 vCPUs (AMD EPYC).", "r²SCAN+rVV10 single point with band energies (8 atoms, 75 k-points, bands at 16 k-points): 11 s on 4 vCPUs (AMD EPYC).", "r²SCAN single point, 2 runs (8 atoms): 6 s (75 k-points) and 8 s (200 k-points) on 4 vCPUs (AMD EPYC).", "r²SCAN single point with band energies, 2 runs (8 atoms, 75 k-points): 6 s (bands at 3 k-points) and 10 s (bands at 49 k-points) on 4 vCPUs (AMD EPYC).", "r²SCAN+SOC single point with band energies (8 atoms, 75 k-points, with a search for the band edges over many further k-points): 16 s on 16 vCPUs (AMD EPYC).", "Together these used 26 vCPU-minutes."]}}